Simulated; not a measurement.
{"formula": "Ce2PuS6", "space_group": "Immm", "property": "magnetic ground state among collinear orders", "method": {"name": "r²SCAN", "program": "dft", "known_error": "On compounds of Ce, Yb and the actinides in our tests, it told rightly whether a magnet has a net moment or is an antiferromagnet in 29 of 41, and gave moments to 30 of 43 that have no magnetic order."}, "notes": ["The moments are spins alone, and a site's is that within a sphere whose radius is about 0.4 of its atom's shortest bond.", "A label such as S1 counts that element's sites, in the structure's order.", "The values with spin–orbit coupling rest on a further run, with no atom moved and the spins started along c. All the others leave it out. A small change in an actinide's spin doesn't show that the coupling matters little.", "r²SCAN leaves the 4f electron of trivalent Ce at the Fermi level, which can make an insulator a metal. A partly filled 4f shell has several states in r²SCAN, and a calculation can end in one that is up to 0.1 eV per atom above the lowest.", "A partly filled 5f shell has several states in r²SCAN, and a calculation can end in one that is up to 0.1 eV per atom above the lowest, with another gap and another ranking of the magnetic orders.", "The moments on plutonium are the spins alone, without the orbital moment, which opposes the spin and is usually as large or larger. The real moments on plutonium, and their order, may be quite different, or they may vanish. With five 5f electrons plutonium's real moment is about 1 μB at most, and with six it is zero, so a larger spin here doesn't mean a larger real moment.", "r²SCAN puts the filled 5f levels of plutonium too high and the empty ones too low, so the real gap may be much wider than r²SCAN's."], "caution": "Some of these results are doubtful; see the notes after them.", "values": {"magnetic_order": "antiferromagnetic", "kind_of_order_is_decided_in_this_method": true, "net_moment_μB_per_formula_unit": 0.0, "site_moments_μB": {"Pu": [4.1, -4.1], "S1": [0.07, -0.07], "S2": [0.04, -0.04]}, "with_spin_orbit": {"sizes_of_spin_moments_μB": {"Pu": 3.88}}, "without_it_on_the_same_k_points": {"sizes_of_spin_moments_μB": {"Pu": 4.1}}, "list_of_orders": [{"order": "the ground state's order (spins opposed in none of the Pu–Pu pairs at 4.63 Å, all at 6.58 Å and half at 7.95 Å)", "energy_meV_per_magnetic_atom": -1.4}, {"order": "spins opposed in none of the Pu–Pu pairs at 4.63 Å, none at 6.58 Å and all at 7.95 Å", "energy_meV_per_magnetic_atom": -0.1}, {"order": "parallel spins", "energy_meV_per_magnetic_atom": 0}, {"order": "spins opposed in half of the Pu–Pu pairs at 4.63 Å, all at 6.58 Å and half at 7.95 Å", "energy_meV_per_magnetic_atom": 4.1}, {"order": "spins opposed in all of the Pu–Pu pairs at 4.63 Å, all at 6.58 Å and half at 7.95 Å", "energy_meV_per_magnetic_atom": 9.7}]}, "structure": {"cell": {"a": 4.631, "b": 6.582, "c": 13.717}, "sites": [["Ce", "4i", 0, 0, 0.3334], ["Pu", "2a", 0, 0, 0], ["S", "4h", 0, 0.2555, 0.5], ["S", "8l", 0, 0.2511, 0.1646]], "relaxed_in": "r²SCAN", "starting_structure": "a calculated one from the Alexandria database"}, "ground_state": {"method": "r²SCAN", "program": "dft", "energy_above_hull_meV_per_atom": 41}, "notes_on_the_results": {"notes": ["A run with spin–orbit coupling can settle in several states, so it was started both afresh and from the saved density of a run without the coupling. The start from the density gives the values with the coupling, since it ended 53 meV per Pu atom below the fresh start, which had a gap of 0.44 eV. These starts can't rule out a still lower state. Each run that read the density was on the DFT code, and its time includes a repeat of the run that saved it.", "By their coarse meshes of k-points, the list's energies can be several meV off.", "Spins are parallel out to 4.63 Å, and opposed in all of the Pu–Pu pairs at 6.58 Å and in half at 7.95 Å. The spins form alternating (011) layers, 5.9 Å apart.", "This is the lowest state found from six collinear starts. The list's distances and energies, per Pu, are from rougher runs with fewer k-points, on the structure relaxed from parallel spins. With the full k-points, and relaxed only where that promised a gain, this state lies 1.5 meV per Pu below parallel spins. Relaxing this order promised next to no gain, so its structure is the one to which the parallel start relaxed. The list leaves out further states, from +11.4 up.", "Its Ce comes out tetravalent, with no moment, which is doubtful in a compound without N, O, F or Cl: in our tests Ce was trivalent in all 30 such compounds that had a gap and a measured structure, though most of their formulas ask for that. So the real crystal, if it exists, may have moments on Ce, and then a narrower gap or none, whatever the method's usual error."]}}